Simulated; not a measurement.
{"formula": "CuMgMn3O8", "space_group": "C2/m", "property": "relaxed structure and formation energy", "method": {"name": "r²SCAN+U (U = 3 eV on Cu and 1.7 eV on Mn)", "program": "dft", "known_error": "On oxides, oxysalts and halides of mono- and divalent Cu in our tests, each left out of the fit of its elements' energies, it missed measured formation enthalpies by 0.02 eV per atom on average. Its competing phases and elements may have used any of our builds. Put on one zero, their energies agreed within 0.13 meV per atom in nine of ten, but about one magnetic run in fifty ended in another state."}, "notes": ["A learned potential took the relaxation's first steps, and DFT finished it. No distortion of lower symmetry was looked for, except any that an order of spins or orbitals brings, so the crystal may be unstable against one.", "The hull is built from a list of measured and predicted phases of these elements, in the same method. Most of those were relaxed by a learned potential and then loosely by DFT, which in a few left the potential's cell as it was.", "The energies of the metals with a U, and of O₂, F₂ and Cl₂, each have a shift that is fitted to measured formation enthalpies.", "A label such as Mn1 counts that element's sites, in the structure's order.", "The formation energy is relative to Cu's fitted energy, hcp Mg, Mn's fitted energy and O₂'s fitted energy.", "In our tests on ten oxides and oxychlorides of divalent Cu, the gap in r²SCAN with a U missed measured ones by 0.4 eV on average, and was from 1.0 too narrow to 0.4 too wide.", "r²SCAN+U can choose the wrong magnetic order, or give one to a crystal that really has none.", "Where Cu is beyond divalent, the gap and the moments can be false: r²SCAN with a U gave both to LaCuO₃, whose films are paramagnetic metals (Wang et al., arXiv:2504.07369, 2025).", "With a U, an order of the d orbitals can distort a crystal far more than it really does."], "caution": "Some of these results are doubtful; see the notes after them.", "structure": {"cell": {"a": 10.08, "b": 5.77, "c": 5.641, "beta": 119.53}, "sites": [["Cu", "2a", 0, 0, 0], ["Mg", "2d", 0, 0.5, 0.5], ["Mn", "2c", 0, 0, 0.5], ["Mn", "4f", 0.25, 0.25, 0.5], ["O", "4i", 0.2196, 0, 0.6972], ["O", "4i", 0.2718, 0, 0.3076], ["O", "8j", 0.0315, 0.2282, 0.2897]], "relaxed_in": "r²SCAN+U (U = 3 eV on Cu and 1.7 eV on Mn)", "before_relaxation": {"source": "a calculated one from the Materials Project", "space_group": "R-3m", "cell": {"a": 5.907, "c": 14.744}, "sites": [["Cu", "3a", 0, 0, 0], ["Mg", "3b", 0, 0, 0.5], ["Mn", "9d", 0.5, 0, 0.5], ["O", "6c", 0, 0, 0.2333], ["O", "18h", 0.1545, 0.8455, 0.0979]]}}, "values": {"formation_energy_eV_per_atom": -1.847, "energy_above_hull_meV_per_atom": 48, "band_gap_eV": 1.75, "gap_is_direct": false, "least_direct_gap_eV": 2.01, "density_g_per_cm3": 4.43, "volume_Å3_per_atom": 10.98, "magnetic_order": "ferrimagnetic", "kind_of_order_is_decided_in_this_method": true, "net_moment_μB_per_formula_unit": 8.0, "dimensions_of_bonding": 3, "is_polar": false, "nearest_neighbours_Å": {"Mn–O": 1.88, "Cu–O": 2.0, "Mg–O": 2.0}, "neighbours": {"Cu": "6 O (4 at 2.00 and 2 at 2.41 Å)", "Mg": "6 O (2 at 2.00 and 4 at 2.08 Å) [MgO₆ octahedron, angles 81 to 99°]", "Mn1 and Mn2": "6 O at 1.88 to 1.94 Å [MnO₆ octahedron, angles 81 to 99°]", "O1": "3 Mn (1 at 1.93 and 2 at 1.94 Å)", "O2": "2 Mn at 1.88 Å, 1 Mg at 2.00 Å and 1 Cu at 2.41 Å", "O3": "2 Mn at 1.90 and 1.92 Å, 1 Cu at 2.00 Å and 1 Mg at 2.08 Å"}, "shortest_distances_of_other_pairs_Å": {"Cu–Mn": 2.82, "Mg–Mn": 2.88, "Mn–Mn": 2.88}, "lowest_mixture_of_other_formulas": [{"formula": "Mg2Mn3O8", "space_group": "R-3m", "share_of_atoms": 0.5, "formation_energy_eV_per_atom": -2.27, "structure_is_by_analogy": true}, {"formula": "MnO2", "space_group": "P4_2/mnm", "share_of_atoms": 0.346, "formation_energy_eV_per_atom": -1.836, "structure_is_from": "the Materials Project"}, {"formula": "CuO", "space_group": "C2/c", "share_of_atoms": 0.154, "formation_energy_eV_per_atom": -0.813, "structure_is_from": "the Materials Project"}], "energy_above_that_mixture_meV_per_atom": 48}, "notes_on_the_results": {"notes": ["The crystal's relaxation began in space group R-3m with 13 atoms in the primitive cell, and didn't keep that symmetry.", "Through its 6 O, Cu shares edges with 6 Mn, and corners with 6 Mg. Through its 6 O, Mg shares edges with 6 Mn, and corners with 6 Cu. Through its 6 O, each Mn shares edges with 2 Cu, 2 Mg and 4 Mn.", "Another structure of this formula, one from the Materials Project in space group C2/m too but with its atoms arranged differently, lies 9 meV per atom above the crystal.", "Occupations of the d shells' natural orbitals, out of 1 for each spin, with U = 3 eV on Cu and 1.7 eV on Mn: Cu, majority 1.00 × 3, 0.99 × 2 and minority 1.00 × 3, 0.99, 0.31; Mn1, majority 1.00, 0.99 × 2, 0.52, 0.51 and minority 0.33, 0.32, 0.12, 0.11 × 2; Mn2, majority 0.99 × 3, 0.52, 0.50 and minority 0.33, 0.31, 0.13, 0.11, 0.10.", "The electrons with a U may settle in several states, and this is the lowest that a search found in this cell. The orbitals with a U have less symmetry than the starting structure, and the atoms were free to follow.", "The band gap is indirect, from Γ to the zone-boundary point k = (0.5, 0.5, −0.5). Both edges of the gap belong to the majority spin. The least direct gap within one spin lies at the zone-boundary point k = (1, 0, −0.5). Here k is in the reciprocal axes of the conventional cell."]}, "run_times": {"relaxation_and_ground_state": ["The learned potential PET-OMat, first guess at the structure, which DFT may not use (13 atoms): 9 s on 4 vCPUs (AMD EPYC).", "r²SCAN+U single point (13 atoms, 4×4×4 k-mesh, spin-polarised): 19 s on 4 vCPUs (AMD EPYC).", "r²SCAN+U search for the lowest filling of the orbitals, 3 runs (13 atoms, spin-polarised, light settings): from 10 s (24 k-points) to 2.1 min (16 k-points) on 4 vCPUs (AMD EPYC), summing to 3.1 min.", "r²SCAN+U single point, 25 runs: from 9 s (13 atoms, 48 k-points, light settings) to 25 s (13 atoms, 4×4×4 k-mesh, spin-polarised) on 4 vCPUs (AMD EPYC), summing to 6.7 min.", "r²SCAN+U single point, 4 runs (spin-polarised): from 10 s (26 atoms, 24 k-points, light settings) to 16 s (13 atoms, 280 k-points) on 16 vCPUs (AMD EPYC), summing to 49 s.", "r²SCAN+U relaxation (13 atoms, 4×4×4 k-mesh, spin-polarised, 6 steps): 33 s on 4 vCPUs (AMD EPYC).", "r²SCAN+U relaxation, 2 runs (13 atoms, 4×4×4 k-mesh, spin-polarised): 13 s (7 steps) and 14 s (5 steps) on 16 vCPUs (AMD EPYC).", "r²SCAN+U single point with band energies, 2 runs (13 atoms, 280 k-points, spin-polarised): 8 s (bands at 23 k-points) and 12 s (bands at 113 k-points) on 16 vCPUs (AMD EPYC).", "Together these used 69 vCPU-minutes."]}}